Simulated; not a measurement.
{"formula": "GaTiF6", "space_group": "P-1", "property": "band gap", "method": {"name": "HSE06, without phonons or spin–orbit coupling", "program": "dft", "known_error": "In our tests on 44 magnetic insulators of 3d metals, HSE06 missed the measured gap, mostly an edge of absorption, by 0.7 eV on average, and was usually too wide."}, "notes": ["The least direct gap is taken within one spin.", "HSE06's band edges were sought on its k-mesh, at points where the ground state's bands lie at or near their edges, and where its own levels pointed to a narrower gap. So a place that symmetry doesn't fix is usually taken from those bands, and is only rough.", "Excitations within a partly filled d shell can absorb light far below this gap.", "Coordinates of k are in the reciprocal axes of the conventional cell.", "The remaining notes are on the crystal's structure and ground state.", "r²SCAN+U can choose the wrong magnetic order, or give one to a crystal that really has none.", "A U can give moments to a compound with one d electron that really has none, as it does the metal SrVO₃, and VO₂, whose ions really pair.", "With a U, an order of the d orbitals can distort a crystal far more than it really does."], "caution": "The crystal's structure or ground state is in some doubt; see the notes after the results.", "values": {"band_gap_eV": 3.25, "gap_type": "indirect, but nearly direct", "valence_top_at": "near k = (0.22, 0.06, 0.42)", "conduction_bottom_at": "zone-boundary point k = (0.5, 0, 0.5)", "least_direct_gap_eV": 3.27, "least_direct_gap_at": "zone-boundary point k = (0.5, 0, 0.5)", "sizes_of_the_largest_moments_within_atomic_spheres_μB": {"Ti": 0.73}}, "structure": {"cell": {"a": 5.009, "b": 5.07, "c": 5.35, "alpha": 62.83, "beta": 62.18, "gamma": 60.85}, "sites": [["Ga", "1a", 0, 0, 0], ["Ti", "1h", 0.5, 0.5, 0.5], ["F", "2i", 0.1222, 0.7536, 0.7632], ["F", "2i", 0.2505, 0.6492, 0.2404], ["F", "2i", 0.3593, 0.1285, 0.7508]], "relaxed_in": "r²SCAN+U (U = 1.4 eV on Ti)", "starting_structure": "a calculated one, made by putting other elements into a structure from the Materials Project or the Crystallography Open Database and relaxing it with the learned potential PET-OMat"}, "ground_state": {"method": "r²SCAN+U", "program": "dft", "energy_above_hull_meV_per_atom": 0, "band_gap_eV": 1.96, "magnetic_order": "ferromagnetic", "kind_of_order_is_decided_in_this_method": false}, "notes_on_the_results": {"notes": ["Both edges belong to the majority spin.", "The remaining notes are on the crystal's structure and ground state.", "The crystal's relaxation began in space group R-3 with 8 atoms in the primitive cell, and didn't keep that symmetry.", "The magnetic order is undecided, since the lowest states are too close to rank with confidence.", "The gap depends on the order: in r²SCAN+U and on the same k-points, another state, with opposed spins and no net moment, has a gap that is 0.10 eV wider."]}, "run_times": {"this_property": ["HSE06 single point with band energies (8 atoms, 4×4×4 k-mesh, bands at 1 k-point, spin-polarised): 29 s on 16 vCPUs (AMD EPYC)."]}}